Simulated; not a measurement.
{"formula": "Mg2IrGa6", "space_group": "P-3m1", "property": "Bader charges", "method": {"name": "r²SCAN, with Bader's analysis of the density", "program": "our DFT code", "known_error": "In our tests on over 100 crystals, our DFT code's and VASP's mean charges of an element differed by 0.01 e in the median, and by about 0.3 e at most, in perchlorates, where our DFT code's match a calculation with all the electrons."}, "notes": ["A Bader charge is not an oxidation state: in a salt it's usually smaller, and in an alloy it also counts how the atoms share the space.", "Our own script averages the atoms' charges, and gives any maximum of the density on a bond between two like atoms of a non-metal or metalloid to those atoms.", "Electrons between the atoms, as in an electride, count as an atom's unless the density has a maximum there.", "The values leave out spin–orbit coupling."], "structure": {"cell": {"a": 5.323, "c": 6.266}, "sites": [["Mg", "2d", "1/3", "2/3", 0.0732], ["Ir", "1a", 0, 0, 0], ["Ga", "6i", 0.1694, 0.8306, 0.6707]], "relaxed_in": "r²SCAN", "starting_structure": "a calculated one from the Alexandria database"}, "values": {"mean_charges_e": {"Mg": 1.61, "Ir": -2.09, "Ga": -0.19}, "mean_basin_volumes_Å3": {"Mg": 6.7, "Ir": 29.6, "Ga": 18.5}}, "ground_state": {"method": "r²SCAN", "program": "our DFT code", "energy_above_hull_meV_per_atom": 68, "magnetic_order": "none"}, "run_times": {"this_property": ["Our DFT code, r²SCAN single point with Bader charges (9 atoms, 800 k-points): 29 s on 4 vCPUs (AMD EPYC)."]}}